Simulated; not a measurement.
{"formula": "BaAu2In2", "space_group": "I4/mmm", "property": "Mössbauer parameters", "of": {"nucleus": "197Au"}, "method": {"name": "r²SCAN", "program": "dft", "known_error": "Those of linear gold(I) were 11 to 38% too small, and those of square-planar gold(III) up to 1.9 mm/s off, most of all where the measured one is near zero."}, "notes": ["Spin–orbit coupling is left out, which can move the gradients at and beside Au and In. In our tests it moved some heavy elements' by next to nothing, and Bi's in Bi₂Se₃ by over half.", "The line was fitted to shifts from −1.47 to +2.45 mm/s, so one outside that range may be further off."], "structure": {"cell": {"a": 4.642, "c": 12.181}, "sites": [["Ba", "2a", 0, 0, 0], ["Au", "4e", 0, 0, 0.3839], ["In", "4d", 0, 0.5, 0.25]], "relaxed_in": "r²SCAN", "starting_structure": "a calculated one from the Alexandria database"}, "values": {"sites": {"Au": {"isomer_shift_mm_per_s": null, "quadrupole_splitting_mm_per_s": -0.94, "Vzz_1e21_V_per_m2": -8.89, "asymmetry": 0, "Vzz_axis": "along c (towards a neighbouring Au)"}}}, "ground_state": {"method": "r²SCAN", "program": "dft", "energy_above_hull_meV_per_atom": 10, "magnetic_order": "none"}, "notes_on_the_results": {"notes": ["The parameters are for atoms at rest. Velocities are for the γ ray of 77.3 keV. The splitting has the sign of eQVzz, for the ground level's tabulated quadrupole moment Q of +547 mb (Stone, IAEA, INDC(NDS)-0833, 2021).", "At Au the isomer shift comes out as +4.25 mm/s.", "By Löwdin's projections in the DFT code, Au's d orbitals hold 9.66 electrons, and dxy + dx²−y² − (dxz + dyz)/2 − dz² is −0.03, with z along the axis of Vzz. These counts move charge from anions to cations, so they compare only between sites with like neighbours, and to about 0.03 electron. A positive imbalance makes Vzz more positive, but uneven p orbitals, which aren't counted, often outweigh it.", "The isomer shift is against a source in Pt, from the density at the nucleus by a straight line that is fitted to the measured shifts of 12 sites. It misses those by nearly a fifth of their range, so the shift isn't given as a value.", "The remaining notes are on the crystal's structure and ground state.", "The crystal lies 10 meV per atom above another structure of this formula, a measured one (COD 4308151) in space group Pnma."]}, "run_times": {"this_property": ["r²SCAN single point with electric field gradients (5 atoms, 3,087 k-points): 60 s on 4 vCPUs (Intel Xeon).", "r²SCAN single point with electric field gradients on a coarser k-mesh as a check (5 atoms, 1,600 k-points): 20 s on 4 vCPUs (Intel Xeon).", "r²SCAN single point (5 atoms, 800 k-points): 15 s on 4 vCPUs (AMD EPYC).", "Together these used 6.3 vCPU-minutes."]}}